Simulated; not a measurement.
{"formula": "CuAgAl", "space_group": "P2_1/m", "property": "Bader charges", "method": {"name": "r²SCAN, with Bader's analysis of the density", "program": "our DFT code", "known_error": "In our tests on over 100 crystals, our DFT code's and VASP's mean charges of an element differed by 0.01 e in the median, and by about 0.3 e at most, in perchlorates, where our DFT code's match a calculation with all the electrons."}, "notes": ["A Bader charge is not an oxidation state: in a salt it's usually smaller, and in an alloy it also counts how the atoms share the space.", "Our own script averages the atoms' charges, and gives any maximum of the density on a bond between two like atoms of a non-metal or metalloid to those atoms.", "Electrons between the atoms, as in an electride, count as an atom's unless the density has a maximum there."], "structure": {"cell": {"a": 4.722, "b": 4.39, "c": 4.802, "beta": 119.29}, "sites": [["Cu", "2e", 0.028, 0.25, 0.366], ["Ag", "2e", 0.3247, 0.25, 0.0089], ["Al", "2e", 0.6833, 0.25, 0.6642]], "relaxed_in": "r²SCAN", "starting_structure": "a calculated one from the Alexandria database"}, "values": {"mean_charges_e": {"Cu": -0.43, "Ag": -0.74, "Al": 1.17}, "mean_basin_volumes_Å3": {"Cu": 14.5, "Ag": 19.0, "Al": 9.9}}, "ground_state": {"method": "r²SCAN", "program": "our DFT code", "energy_above_hull_meV_per_atom": 86, "magnetic_order": "none"}, "run_times": {"this_property": ["Our DFT code, r²SCAN single point with Bader charges (6 atoms, 1,008 k-points): 49 s on 4 vCPUs (Intel Xeon)."]}}